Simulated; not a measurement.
{"formula": "C14H10O4N2", "space_group": "P-1", "property": "Bader charges", "method": {"name": "r²SCAN+rVV10, with Bader's analysis of the density", "program": "our DFT code", "known_error": "In our tests on over 100 crystals, our DFT code's and VASP's mean charges of an element differed by 0.01 e in the median, and by about 0.3 e at most, in perchlorates, where our DFT code's match a calculation with all the electrons."}, "notes": ["Sites are numbered by element in the order of the structure's list, and are given only where an element's atoms differ by 0.05 e or more.", "A Bader charge is not an oxidation state: in a salt it's usually smaller, and in an alloy it also counts how the atoms share the space.", "Our own script averages the atoms' charges, and gives any maximum of the density on a bond between two like atoms of a non-metal or metalloid to those atoms."], "caution": "The crystal's structure or ground state is in some doubt; see the notes after the results.", "structure": {"cell": {"a": 3.623, "b": 6.133, "c": 12.697, "alpha": 79, "beta": 88.36, "gamma": 86.21}, "sites": [["C", "2i", 0.0492, 0.4522, 0.2315], ["C", "2i", 0.0986, 0.5626, 0.1258], ["C", "2i", 0.1326, 0.5537, 0.3155], ["C", "2i", 0.238, 0.7751, 0.104], ["C", "2i", 0.2725, 0.7645, 0.2941], ["C", "2i", 0.3259, 0.8746, 0.1879], ["C", "2i", 0.3712, 0.8714, 0.3831], ["H", "2i", 0.061, 0.711, 0.7538], ["H", "2i", 0.0932, 0.4701, 0.3977], ["H", "2i", 0.2771, 0.8565, 0.0213], ["H", "2i", 0.3567, 0.8467, 0.5365], ["H", "2i", 0.4373, 0.0377, 0.1728], ["O", "2i", 0.2724, 0.7672, 0.479], ["O", "2i", 0.4643, 0.9548, 0.632], ["N", "2i", -0.0011, 0.5555, 0.9529]], "relaxed_in": "r²SCAN+rVV10", "starting_structure": "a measured one from the Crystallography Open Database"}, "values": {"mean_charges_e": {"C": 0.28, "H": 0.21, "O": -1.24, "N": -0.5}, "charges_of_unlike_sites_e": {"C1": -0.01, "C2": 0.37, "C3": -0.02, "C4": -0.02, "C5": -0.01, "C6": -0.01, "C7": 1.64, "H1": 0.1, "H2": 0.11, "H3": 0.09, "H4": 0.66, "H5": 0.09}, "mean_basin_volumes_Å3": {"C": 9.3, "H": 5.2, "O": 16.3, "N": 14.4}}, "ground_state": {"method": "r²SCAN+rVV10", "program": "our DFT code", "energy_above_hull_meV_per_atom": 247, "magnetic_order": "none"}, "notes_on_the_results": {"notes": ["The remaining notes are on the crystal's structure and ground state.", "Its volume ends 7% smaller than in the measured structure from which it began. The calculation leaves out thermal and zero-point expansion.", "In our tests on crystals of molecules, so narrow a gap in r²SCAN+rVV10 was typically 25 to 40% narrower than HSE06's, which may itself be too narrow."]}, "run_times": {"this_property": ["Our DFT code, r²SCAN+rVV10 single point with Bader charges (30 atoms, 160 k-points): 12 s on 16 vCPUs (AMD EPYC)."]}}